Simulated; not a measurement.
{"formula": "In2SnO5", "space_group": "Cmcm", "property": "large polarons", "method": {"name": "r²SCAN, by Fröhlich's model and Feynman's solution of it, from the band masses, the Born charges and the vibrations at Γ", "program": "dft", "known_error": "In our tests on six simple semiconductors and halides, the electrons' coupling lay within 20% of the value that follows from measurements in five (listed by Devreese, arXiv:cond-mat/0004497) and was half of it in CuCl (whose measured phonon we took from memory), and holes, edges of d or f bands and compounds of Pb, Bi or Po weren't tested."}, "notes": ["Spin–orbit coupling is left out. Where an edge is made of the levels of Sn or In, other than s levels, it can change that carrier's mass severalfold, and the other values change with the mass.", "Masses are in electron masses, at the polar phonons' energy from each band edge, and α is the Fröhlich coupling. The model leaves out short-range forces, which can trap a carrier whatever its α.", "Here k is in the reciprocal vectors of the cell that is given.", "The remaining notes are on the crystal's structure and ground state.", "The gap of an oxide of Zn, Cd, In or tetravalent Sn in r²SCAN is often half the real one."], "structure": {"cell": {"a": 4.019, "b": 10.726, "c": 10.5}, "sites": [["Sn", "4c", 0, 0.182, 0.25], ["In", "8f", 0, 0.1379, 0.5668], ["O", "4c", 0, 0.7451, 0.25], ["O", "8f", 0, 0.0503, 0.1158], ["O", "8f", 0, 0.2995, 0.0866]], "relaxed_in": "r²SCAN", "starting_structure": "a guess, made by putting other elements into a known structure and scaling its cell"}, "values": {"electron_frohlich_coupling": 1.14, "electron_polaron_binding_meV": 74, "electron_polaron_mass_m_e": 0.29, "hole_frohlich_coupling": 3.11, "hole_polaron_binding_meV": 210, "hole_polaron_mass_m_e": null, "mean_longitudinal_polar_phonon_meV": 64}, "ground_state": {"method": "r²SCAN", "program": "dft", "energy_above_hull_meV_per_atom": 58, "magnetic_order": "none"}, "notes_on_the_results": {"notes": ["ε∞ is 3.89 and ε₀ is 10.3, and 1/ε∞ − 1/ε₀, as a mean over directions, is 0.159. The longitudinal polar modes that screen most lie between 29 and 92 meV. One mean stands for them only roughly.", "Electrons, at Γ: the conductivity mass is 0.24, and α uses ⟨√m⟩² = 0.23. Summed over the polar modes, α is 1.14, and with a mean phonon of 64 meV the length √(ħ/2mω) is 16.1 Å. The polaron is bound by 73.7 meV, and its mass is 0.29.", "Holes, at a point near k = (0.42, 1, 0): the conductivity mass is 1.6, and α uses ⟨√m⟩² = 1.8. Summed over the polar modes, α is 3.11, and with a mean phonon of 65 meV the length √(ħ/2mω) is 5.7 Å. The polaron is bound by 210 meV, and its mass is 4.3. With the band's anisotropy, the coupling adds to the polaron's mass, to first order, as α = 4.54 would in a round band. By direction and band, the masses run from about 0.54 to 9.6 or more, so one mass stands for them only roughly. So heavy a carrier, with so short a length, may really be a small polaron, which this model doesn't describe. The band is no ellipsoid, and by a rough estimate its warping could change the polaron's mass by over a fifth. So the polaron's mass counts as no value. At 0.65 Å⁻¹ from this edge the band is still within 0.05 eV of it, where even the heaviest fitted mass would put it 0.17 eV away. So the band is flatter along that way than the model takes it to be, or has another valley there, and these carriers' values are rough. Another valley at a point near k = (0.01, 0.22, 0), 0.06 eV further from the gap, is left out. By another interpolation of the bands, summed over the whole zone with any other valleys, the conductivity mass is about 1.8 instead.", "Each band within 0.12 eV of an edge is calculated out to 0.4 Å⁻¹ from it, and interpolated smoothly between the calculated directions. The conductivity mass is from the carriers' mean squared speed in those bands, by Boltzmann's weights. Their kT is set to two fifths of the phonons' energy, so that a parabolic band's current would be carried at that energy.", "For the coupling and the range of masses, a band is taken as a parabola in each direction, which understates α and the polaron's mass where it flattens further out. Where it doesn't reach the phonons' energy, the parabola is fitted where it comes nearest to that, and is rough. In the coupling, a split-off band counts by its Boltzmann factor at 300 K, or is left out if it's over 0.04 eV away and flat in some direction. A polaron's mass is the conductivity mass times the factor that Feynman's whole solution gives for the ellipsoid that best fits its band."]}, "run_times": {"this_property": ["r²SCAN DFPT Γ-point phonons, permittivity and Born charges with their ground state (16 atoms, 80 k-points, further k-points of its own for the field's response): 72 s on 16 vCPUs (AMD EPYC).", "r²SCAN single point with band energies, 2 runs (16 atoms, 48 k-points): 8 s (bands at 98 k-points) and 11 s (bands at 56 k-points) on 16 vCPUs (AMD EPYC).", "r²SCAN single point with band energies, 19 runs (16 atoms, 48 k-points): from 8 s (bands at 1 k-point) to 52 s (bands at 169 k-points) on 4 vCPUs, summing to 5.9 min.", "Together these used 48 vCPU-minutes."]}}